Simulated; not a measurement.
{"formula": "Y5RhIn4", "space_group": "P4/mmm", "property": "magnetic ordering temperature, exchange couplings and magnons", "method": {"name": "r²SCAN linear response, with a classical Monte Carlo", "program": "The DFT code and UppASD 6.0.2"}, "notes": ["The spins are turned slightly, with all the electrons free to relax, and the energy is mapped on E = −Σ J e·e over pairs of unit vectors, so a positive J favours parallel spins.", "The Curie–Weiss temperature is much rougher than an ordering temperature, and can have the wrong sign where couplings compete.", "A coupling's neighbours are the number of such pairs that an atom of its first site has, on average.", "An element's sites are numbered as they come in the structure."], "caution": "Some of these results are doubtful; see the notes after them.", "values": {"curie_temperature_K": 100, "mean_field_temperature_K": 159, "curie_weiss_temperature_K": 115, "model_keeps_the_order": true, "magnon_bandwidth_meV": 627, "spin_wave_stiffness_meV_Å2": 1950, "exchange_stiffness_pJ_per_m": 0.68, "mean_spins_with_what_they_induce_μB": {"Y1": 0.28, "Y2": 0.25}, "chief_couplings": [{"pair": "Y1–Y1", "distance_Å": 3.47, "neighbours": 4, "spins": "parallel", "J_meV": 9.3}, {"pair": "Y1–Y1", "distance_Å": 4.91, "neighbours": 4, "spins": "parallel", "J_meV": -1.8}, {"pair": "Y1–Y1", "distance_Å": 6.94, "neighbours": 4, "spins": "parallel", "J_meV": 1.5}, {"pair": "Y2–Y2", "distance_Å": 3.47, "neighbours": 4, "spins": "parallel", "J_meV": 7.3}, {"pair": "Y2–Y2", "distance_Å": 4.91, "neighbours": 4, "spins": "parallel", "J_meV": -1.0}, {"pair": "Y2–Y2", "distance_Å": 12.15, "neighbours": 1, "spins": "parallel", "J_meV": 0.29}, {"pair": "Y1–Y2", "distance_Å": 5.58, "neighbours": 8, "spins": "opposed", "J_meV": -1.3}, {"pair": "Y1–Y2", "distance_Å": 6.57, "neighbours": 8, "spins": "opposed", "J_meV": -0.8}]}, "structure": {"cell": {"a": 3.471, "c": 20.889}, "sites": [["Y", "1a", 0, 0, 0], ["Y", "2g", 0, 0, 0.2092], ["Y", "2g", 0, 0, 0.4201], ["Rh", "1d", 0.5, 0.5, 0.5], ["In", "2h", 0.5, 0.5, 0.1044], ["In", "2h", 0.5, 0.5, 0.3124]], "relaxed_in": "r²SCAN", "starting_structure": "a calculated one from the Alexandria database"}, "ground_state": {"method": "r²SCAN", "program": "dft", "energy_above_hull_meV_per_atom": 44, "magnetic_order": "ferrimagnetic", "kind_of_order_is_decided_in_this_method": false}, "notes_on_the_results": {"notes": ["No d or f shell in it has a moment of over 0.25 μB, so the model takes the atoms with the largest moments for its spins. Such moments needn't act as rigid spins, so its temperatures may be far off.", "In this calculation it is a metal.", "All of one atom's couplings add up to: Y1 +45.2, Y2 +36.0 meV. In such a sum each counts as positive where it favours this order. The model fades them out between 12 and 24 Å, and each sum is of the faded ones, though the chief couplings are given whole. In the model, parallel spins lie 4.8 meV per spin above this order, with the structure held.", "In the model this order is stable against every small turn, so no spiral, canting or other order lies lower.", "In one direction its order has next to no stiffness, since its layers or chains are hardly coupled or since couplings cancel, and a lone layer or chain of such spins never quite orders. So the Monte Carlo's figure is only an estimate: the temperature at which the order spreads across the finite sample that was simulated, or across one of its layers. Whether and where the real crystal orders would depend on its anisotropy and on quantum fluctuations, which are left out. In a ferrimagnet the Curie–Weiss temperature describes only the susceptibility far above the transition, and says little about the transition itself.", "The magnons are from linear spin-wave theory without anisotropy. Their stiffness is the geometric mean of three principal values that run from 400 to 4300 meV Å². The higher magnons would be broadened by the electrons' spin flips. The model holds these small moments at a fixed size, so its magnons may be far off.", "The response is on a k-mesh of 400 points, with a smearing of 0.1 eV.", "Moments this small change their size as they turn, which the model leaves out, so the temperatures may be wrong by a factor of two or more.", "A metal's distant couplings converge slowly. In our test on 142 metals of up to 16 atoms, by the force theorem, a k-mesh 1.5 times as fine, with the couplings faded out by 36 Å, changed the mean-field temperature by a median 1%. It changed those stiffnesses and magnon speeds that we would give as values by a median 3%, and one in ten by over 14%, and it reversed the order's stability against small turns in 9 of the metals.", "The remaining notes are on the crystal's structure and ground state.", "The magnetic order is undecided, since the lowest states are too close to rank with confidence. DFT often gives a metal weak moments that the real one lacks, so this one's may not be real."]}, "run_times": {"this_property": ["r²SCAN single point (10 atoms, 64 k-points, spin-polarised, light settings): 12 s on 4 vCPUs (AMD EPYC).", "r²SCAN single point with exchange couplings (10 atoms, 400 k-points, spin-polarised): 23 min on 16 vCPUs (Intel Xeon).", "UppASD, classical Heisenberg Monte Carlo temperature scan with the model's ground state and spin waves (3 spins and 1,025 couplings per cell, supercells of some thousands of spins): 9.8 min on 2 vCPUs (AMD EPYC).", "Together these used 6.4 vCPU-hours."]}}